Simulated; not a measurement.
{"formula": "CdS", "space_group": "P6_3mc", "property": "a dopant's or impurity's charge states, levels and formation energy", "of": {"defect": "Y on Cd's site"}, "series": ["Guests on Cd's site in CdS (P6_3mc)", "Y on Cd's site in different crystals"], "results": {"r²SCAN+rVV10": {"method": {"name": "r²SCAN+rVV10 supercell at one k-point, searched from several starting structures in PBEsol, corrected for its size, and set against HSE06's band edges, with the energies of the states that are stable or nearly so from a larger supercell of 96 atoms", "program": "VASP 6.6.1 for the supercells and the alignment of the band edges, and our DFT code for the host's permittivities, gap in HSE06 and competing phases, with our own scripts for the search, the relaxations and the size correction", "known_error": "As it's run here, 16 levels of single donors were 0.12 eV from measured ones on average, or 39% of their mean depth. It gave no value for 4 more, which may be the harder ones. The tests of the method as it's run here weren't blind: the calculation, and our rules for which values count, were refined after results on those cases had been seen, though nothing was fitted to them. With earlier builds and no larger supercell, a blind test missed our pass mark on 20 donors, whose depths were 0.15 eV from measured ones on average (75% of the mean depth). Formation energies were checked only for 8 interstitial 3d metals in Si, and were 0.43 eV (16%) from measured ones on average, and mostly too low.", "formation_energies": "They are VASP's, all shifted by under 0.01 eV, which is our DFT code's difference from it on single points at a charge of +1, each with its own elements. That is because VASP's PAW files here are lighter."}, "values": {"host_band_gap_in_HSE06_eV": 2.23, "stable_charges": [1, 0], "transition_levels": [{"charges": "+1/0", "rests_on": "a hydrogen-like model with r²SCAN's band mass", "above_valence_band_eV": 2.2, "below_conduction_band_eV": 0.03, "kind": "shallow donor"}], "formation_energy_with_fermi_level_at_valence_band_top_eV": {"+1": -0.82, "0": 1.37}, "formation_energy_with_fermi_level_in_mid_gap_eV": 0.29, "growth_for_these_energies": {"favours_the_defect": "most", "chemical_potentials_from_elements_at_0_K_eV": {"Y": -3.72, "Cd": 0.0}, "in_equilibrium_with": ["elemental Cd", "solid Y₂S₃ from the Materials Project"]}}, "bader_charges": {"method": "Bader's partition of r²SCAN+rVV10's density in our DFT code, on VASP's structures and spins, in units of e. They are usually much smaller than formal charges.", "by_the_cell's_charge": {"+1": {"guest": 2.02, "atom_that_it_replaces": 0.94, "nearest_neighbours": [{"element": "S", "count": 4, "mean_charge": -1.08, "in_the_perfect_crystal": -0.94}]}}}, "second_code": {"method": "Our DFT code repeated the stable states in r²SCAN+rVV10 as single points on VASP's structures and spins, with its own PAW files and its own energies of the elements. It then searched each for a lower electronic state, with the spin free and the atoms held. The structures, the band edges, any change in a larger supercell and any hydrogen-like estimate are taken from the first calculation, so those aren't checked.", "formation_energy_from_the_elements_in_mid_gap": {"VASP_eV": -3.43, "dft_eV": -3.43, "difference_as_percent": 0.1}, "search_by_charge": {"+1": "It found no state more than 0.05 eV lower."}}}, "HSE06": {"method": {"name": "HSE06 supercell at one k-point, with the atoms relaxed from where r²SCAN+rVV10 left them after a search in PBEsol, and corrected for its size, with r²SCAN+rVV10's changes of energy in a larger supercell of 96 atoms", "program": "Our DFT code, after the semilocal runs in VASP 6.6.1, with our own scripts for the search, the relaxations and the size correction", "known_error": "As it's run here, 19 levels of single donors were 0.10 eV from measured ones on average, or 32% of their mean depth. It gave no value for 1 more, which may be the harder ones. The tests of the method as it's run here weren't blind: the calculation, and our rules for which values count, were refined after results on those cases had been seen, though nothing was fitted to them. With an earlier build of VASP, no larger supercell and the atoms held, a blind test missed our pass mark on 20 donors, whose depths were 0.13 eV from measured ones on average (59% of the mean depth)."}, "values": {"host_band_gap_eV": 2.23, "stable_charges": [1, 0], "transition_levels": [{"charges": "+1/0", "rests_on": "a hydrogen-like model with r²SCAN's band mass", "above_valence_band_eV": 2.2, "below_conduction_band_eV": 0.03, "kind": "shallow donor"}]}}, "DD-RSH-CAM": {"method": {"name": "DD-RSH-CAM supercell at one k-point, with the atoms relaxed from where r²SCAN+rVV10 left them after a search in PBEsol, and corrected for its size, with r²SCAN+rVV10's changes of energy in a larger supercell of 96 atoms", "program": "Our DFT code, after the semilocal runs in VASP 6.6.1, with our own scripts for the search, the relaxations and the size correction", "known_error": "As it's run here, 20 levels of single donors were 0.15 eV from measured ones on average, or 50% of their mean depth, and mostly too deep. The tests of the method as it's run here weren't blind: the calculation, and our rules for which values count, were refined after results on those cases had been seen, though nothing was fitted to them. With an earlier build of VASP, no larger supercell and the atoms held, a blind test missed our pass mark on 17 donors, whose depths were 0.19 eV from measured ones on average (79% of the mean depth)."}, "values": {"host_band_gap_eV": 2.81, "stable_charges": [1, 0], "transition_levels": [{"charges": "+1/0", "rests_on": "a hydrogen-like model with r²SCAN's band mass", "above_valence_band_eV": 2.78, "below_conduction_band_eV": 0.03, "kind": "shallow donor"}]}}}, "agreement": "The functionals r²SCAN+rVV10, HSE06 and DD-RSH-CAM agree that this defect can turn positive (a donor level), and that it is stable at a charge of +1 and 0. A level counts here however deep it is, and needn't dope the crystal. The one level that can be compared is (+1/0): r²SCAN+rVV10, HSE06 and DD-RSH-CAM make it shallow by the same hydrogen-like model, and differ by under 1% of the gap. These results aren't independent: the hybrids start from r²SCAN+rVV10's structures and spins, or from each other's, and try no other charge, and r²SCAN+rVV10 takes HSE06's band edges.", "formation_energy_from_the_elements_in_mid_gap": {"about": "The guest comes from its element at 0 K, and any atom that it replaces returns to its own, so no compound limits their chemical potentials. The Fermi level is in the middle of HSE06's gap, and each method has its own lowest charge there. The elements have r²SCAN's structures and magnetic orders in each method, but for weak moments and moves worth under 0.05 eV, and any change that r²SCAN found in a larger supercell is added in each. Unless it's noted otherwise, the r²SCAN and rev-vdW-DF2 values are VASP's, shifted by our DFT code's difference from it on single points in r²SCAN. The HSE06 value comes from the same code and supercells as its levels, with no dispersion forces. The rev-vdW-DF2 value comes from single points in VASP on r²SCAN's structures and spins, at each charge within 0.5 eV of the lowest in r²SCAN. HSE06's and rev-vdW-DF2's formation energies haven't been checked against measurements. HSE06's value rests on elemental Y, and a hybrid is poorly suited to a metal with partly filled d bands.", "r²SCAN+rVV10": {"program": "VASP, shifted towards our DFT code", "charge": 1, "energy_eV": -3.43}, "HSE06": {"program": "our DFT code", "charge": 1, "energy_eV": -3.41, "by_charge_with_fermi_level_at_valence_band_top_eV": {"+1": -4.52}}, "rev-vdW-DF2": {"program": "VASP, shifted towards our DFT code", "charge": 1, "energy_eV": -3.18}, "agreement": {"on_the_sign": "they agree", "spread_eV": 0.25, "spread_as_percent_of_the_mean_size": 7}}, "explaining_quantities": {"about": "These are for the first supercell, and the charges that came out stable, except those whose energy is only an estimate. Each functional relaxes from the last one's structure, and stops once it's predicted to gain under 8 meV more (16 in r²SCAN, after its first step), so distances may be a few hundredths of an Å off its own minimum, or still the last one's. One k-point can split bonds that should be equal, by as much as 6% for a soft centre in a narrow gap, and so a splitting of that size doesn't show a real distortion. A guest's move off its site may be false too. Orbitals are Kohn–Sham ones at the supercell's one k-point, which misses the band edges, and count from that functional's own valence-band top with no correction for the cell's charge, so they aren't transition levels. The nearest atoms needn't all be bonded.", "host_band_edges_on_r²SCAN+rVV10's_structure_with_the_mean_potentials_aligned": {"r²SCAN+rVV10": {"valence_band_top_eV": 0.0, "conduction_band_bottom_eV": 1.6}, "HSE06": {"valence_band_top_eV": -0.38, "conduction_band_bottom_eV": 1.85}}, "host_static_permittivity_in_r²SCAN_principal_values": [8.5, 8.5, 9.1], "r²SCAN+rVV10": {"moments_and_shares": "within VASP's atomic spheres", "nearest_atoms_of_the_replaced_atom_Å": {"S": [2.53, 2.53, 2.53, 2.54]}, "by_charge": {"+1": {"no_atom_moved_in_this_functional": true, "nearest_atoms_Å": {"S": [2.6, 2.6, 2.6, 2.6]}, "guest_off_its_site_Å": 0.06, "largest_move_of_a_host_atom_Å": 0.1, "the_cell's_moment_μB": 0, "highest_filled_orbital": {"eV": -0.27, "percent_on_the_guest": 1}, "lowest_empty_orbital": {"eV": 2.48, "percent_on_the_guest": 2}}}}, "HSE06": {"moments_and_shares": "Hirshfeld's and Voronoi's, in our DFT code", "nearest_atoms_of_the_replaced_atom_Å": {"S": [2.53, 2.53, 2.53, 2.54]}, "by_charge": {"+1": {"no_atom_moved_in_this_functional": true, "nearest_atoms_Å": {"S": [2.6, 2.6, 2.6, 2.6]}, "guest_off_its_site_Å": 0.06, "largest_move_of_a_host_atom_Å": 0.1, "the_cell's_moment_μB": 0, "highest_filled_orbital": {"eV": -0.29, "percent_on_the_guest": 0}, "lowest_empty_orbital": {"eV": 3.12, "percent_on_the_guest": 2}}}}, "DD-RSH-CAM": {"moments_and_shares": "Hirshfeld's and Voronoi's, in our DFT code", "nearest_atoms_of_the_replaced_atom_Å": {"S": [2.53, 2.53, 2.53, 2.54]}, "by_charge": {"+1": {"nearest_atoms_Å": {"S": [2.58, 2.58, 2.58, 2.59]}, "guest_off_its_site_Å": 0.07, "largest_move_of_a_host_atom_Å": 0.08, "the_cell's_moment_μB": 0, "highest_filled_orbital": {"eV": -0.29, "percent_on_the_guest": 0}, "lowest_empty_orbital": {"eV": 3.75, "percent_on_the_guest": 2}}}}}, "structure": {"host": {"relaxed_in": "r²SCAN+rVV10", "relaxed_by": "our DFT code", "cell": {"a": 4.144, "c": 6.736}, "sites": [["Cd", "2b", "1/3", "2/3", 0], ["S", "2b", "1/3", "2/3", 0.3768]], "starting_structure": "a measured one from the Crystallography Open Database"}, "defect_in_r²SCAN+rVV10": {"supercell_vectors_Å": [[8.287, 0.0, -6.736], [-4.144, 7.177, -6.736], [4.144, 7.177, 6.736]], "the_16_nearest_atoms_from_the_guest_by_charge_Å": {"+1": [["S", 0.0, 2.47, -0.79], ["S", -2.14, -1.24, -0.8], ["S", 2.15, -1.23, -0.79], ["S", 0.02, 0.01, 2.6], ["S", 0.02, 0.01, -4.09], ["Cd", -2.08, -1.2, -3.37], ["Cd", 0.02, 2.43, -3.36], ["Cd", 2.12, -1.21, -3.36], ["Cd", -2.08, -1.21, 3.44], ["Cd", -4.2, 0.01, 0.06], ["Cd", -2.11, 3.64, 0.08], ["Cd", -2.09, -3.66, 0.07], ["Cd", 2.12, 3.64, 0.06], ["Cd", 2.1, -3.65, 0.07], ["Cd", 4.21, 0.01, 0.08], ["Cd", 0.01, 2.44, 3.44]]}}}, "notes": {"on all the methods": ["Charges from +1 to −1 were calculated, in a supercell of 48 atoms whose images lie 10.7 Å apart. There, at one mean-value k-point, away from Γ, VASP relaxed 16 defect structures with PBEsol, and then, with r²SCAN+rVV10, the best at each charge that the defect held. A relaxation stops, often at its first step in the second functional, once it is predicted to gain under 4 meV more in the first or 8 meV in the second (16 after its first step), and that gain is counted. One that runs out of steps may have up to 50 meV left. The size correction (after Kumagai and Oba) uses a static permittivity of 8.5 to 9.1 by axis. Of the structures in PBEsol, 4 began from random distortions, at a charge of +1. Where PBEsol left other forms near the best there, the lowest few were relaxed in r²SCAN+rVV10 too. Last, one in PBEsol began from the best structure of a nearby charge. That stage found no clearly lower state that is counted.", "At a charge of −1 the extra electrons spread widely from each of the search's usual starting structures that settled in PBEsol, whose conduction band lies too low. So four distorted starting structures were relaxed again at a k-point where that band lies 0.78 eV higher. The lowest structure that kept those electrons localised was relaxed in r²SCAN+rVV10 at the usual k-point, and kept them there too.", "Only the nearest neighbours are listed, so longer bonds may be left out.", "Every value leaves out spin–orbit coupling, which in r²SCAN+rVV10 hardly changes the host's gap.", "The host was relaxed with its symmetry kept. On a coarser k-mesh that both codes took, VASP's gap with the supercell's PAW files differs from our DFT code's in HSE06 by −0.007 eV (−0.3%), and in DD-RSH-CAM by +0.011 eV (+0.4%).", "DD-RSH-CAM's share of exact exchange comes from the electronic permittivity in r²SCAN, and wasn't made self-consistent. Fitted to the screening in the random-phase approximation on r²SCAN's bands, its inverse range is 1.25 Å⁻¹.", "The search can still miss a lower structure. In 91 settled defects of a random sample, twelve further random starting structures at each charge that they held lowered the least energy at some Fermi level by over 0.1 eV in 11, in r²SCAN's first supercell. The median of those falls was 0.4 eV (17% of the gap), and the largest 1.9 eV. Counting unstable charges too, 27 of 424 states fell by over 0.1 eV. This record's values include no such further random structures.", "To scale any error here, 0.1 eV is 4.5% of this crystal's gap in HSE06. The tests and other runs of ours that the methods' notes cite mostly used earlier builds of the programs."], "on r²SCAN+rVV10": ["Aligned by the mean electrostatic potential, HSE06's valence-band top lies 0.38 eV below r²SCAN+rVV10's, and its conduction-band bottom 0.26 eV above r²SCAN+rVV10's, whose gap is 1.60 eV with the supercell's settings. Unless it is said below, a deep level stays put while those edges move, so its depth changes by that edge's shift.", "With r²SCAN+rVV10, VASP also relaxed the states that are stable or nearly so in a larger supercell, of 96 atoms whose images lie 13.5 Å apart, and corrected them likewise. That changed their energies by −0.01 eV at +1. The results include those changes, while the structures are the first cell's. Any other charge takes the change of the nearest one that was repeated. Counting from the valence-band top, the first cell alone gave (+1/0) shallow, about 0.03 eV from the conduction-band bottom by a hydrogen-like model.", "The level (+1/0) is shallow: no deeper state of its electron was found by a search that began in PBEsol, and a hydrogen-like model with a calculated band mass of 0.17 free-electron masses binds it by roughly 0.03 eV.", "At a charge of +1, it has 4 S at 2.60 Å, where Cd had 4 S at 2.53 Å.", "With the Fermi level at the valence-band top, the formation energy is 5.23 eV at a charge of −1. By these runs that charge is never stable, and in a larger cell the defect may not keep it.", "With the Fermi level less than 0.82 eV above the valence-band top its energy is below zero, so it would form until it had pushed the Fermi level back.", "The chemical potentials rest on energies at 0 K in r²SCAN+rVV10, by our DFT code, of the elements, the host and any competing phases, each relaxed within its symmetry and searched for lower magnetic states in small cells. Those phases were picked from lists of known and predicted crystals by earlier calculations and learned potentials' estimates, so one may have been missed. Unmeasured cells that seem to be only the host with a little of the guest weren't counted."], "on HSE06": ["Our DFT code then relaxed the perfect cell and three of the defect's structures in HSE06, on the same lattice but without dispersion forces. The perfect cell's atoms hardly moved. The valence-band top and the gap of 2.23 eV are HSE06's by our DFT code for the crystal's own cell, whose atoms were relaxed likewise, but on a k-mesh and with its symmetry kept. That hardly changed the gap.", "At each structure's end our DFT code searched for a lower electronic state, with the net spin free. The atoms were held in that search, so it can miss a state that is lower only once they have moved. For the states that count it found none more than 0.03 eV lower.", "With r²SCAN+rVV10, VASP also relaxed the states that are stable or nearly so in a larger supercell, of 96 atoms whose images lie 13.5 Å apart, and corrected them likewise. That changed their energies by −0.01 eV at +1. HSE06 wasn't run in that cell, and its energies at those charges are given the same changes. Any other charge takes the change of the nearest one that was repeated.", "As the Fermi level rises through the gap, the defect's charge goes from +1 to 0. (+1/0) is shallow: no deeper state of its electron was found, and a hydrogen-like model with a calculated band mass of 0.17 free-electron masses binds it by roughly 0.03 eV. No negative state was found to be stable in the gap.", "Counting from the valence-band top, the study from r²SCAN+rVV10's energies, in the same gap, has (+1/0) shallow, about 0.03 eV from the conduction-band bottom by a hydrogen-like model.", "At a charge of +1, it has 4 S at 2.60 Å, where Cd had 4 S at 2.53 Å.", "In HSE06 some of the charge is in a band at a charge of 0, so that state is left out.", "The defect's own relaxation in HSE06 gained 0.00 eV at +1 and 0.02 eV at −1.", "These further numbers aren't settled. A state at a charge of 0 isn't counted, since some of the charge is in a band. If it is counted, then by HSE06's own states, at +1, 0 and −1, (+1/0) lies 0.64 eV inside the conduction band. The energy of so spread an electron depends on the cell. At its one k-point, the perfect crystal's lowest empty level lies 0.93 eV above the conduction-band bottom, and the electron gains up to 0.11 eV by exchange with itself.", "A shallow level's depth isn't the hybrid's own, since the model takes the mass and permittivity that the study in r²SCAN used."], "on DD-RSH-CAM": ["Our DFT code then relaxed the perfect cell and three of the defect's structures in DD-RSH-CAM, on the same lattice but without dispersion forces. The perfect cell's atoms hardly moved. The valence-band top and the gap of 2.81 eV are DD-RSH-CAM's by our DFT code for the crystal's own cell, whose atoms were relaxed likewise, but on a k-mesh and with its symmetry kept. That hardly changed the gap. DD-RSH-CAM's share of exact exchange falls from 100% at short range to 18% at long range, which is the inverse of the crystal's electronic permittivity, and is half way between at 0.4 Å.", "At each structure's end our DFT code searched for a lower electronic state, with the net spin free. The atoms were held in that search, so it can miss a state that is lower only once they have moved. For the states that count it found none more than 0.03 eV lower.", "With r²SCAN+rVV10, VASP also relaxed the states that are stable or nearly so in a larger supercell, of 96 atoms whose images lie 13.5 Å apart, and corrected them likewise. That changed their energies by −0.01 eV at +1. DD-RSH-CAM wasn't run in that cell, and its energies at those charges are given the same changes. Any other charge takes the change of the nearest one that was repeated.", "As the Fermi level rises through the gap, the defect's charge goes from +1 to 0. (+1/0) is shallow: no deeper state of its electron was found, and a hydrogen-like model with a calculated band mass of 0.17 free-electron masses binds it by roughly 0.03 eV. No negative state was found to be stable in the gap.", "Counting from the valence-band top, the study from r²SCAN+rVV10's energies, in HSE06's gap of 2.2 eV, has (+1/0) shallow, about 0.03 eV from the conduction-band bottom by a hydrogen-like model.", "At a charge of +1, it has 4 S at 2.58 Å, where Cd had 4 S at 2.53 Å.", "In DD-RSH-CAM some of the charge is in a band at a charge of 0, so that state is left out.", "The defect's own relaxation in DD-RSH-CAM gained 0.00 eV at +1 and 0.02 eV at −1.", "These further numbers aren't settled. A state at a charge of 0 isn't counted, since some of the charge is in a band. If it is counted, then by DD-RSH-CAM's own states, at +1, 0 and −1, (+1/0) lies 0.47 eV inside the conduction band. The energy of so spread an electron depends on the cell. At its one k-point, the perfect crystal's lowest empty level lies 0.98 eV above the conduction-band bottom, and the electron gains up to 0.31 eV by exchange with itself.", "A shallow level's depth isn't the hybrid's own, since the model takes the mass and permittivity that the study in r²SCAN used."]}, "run_times": ["HSE06 single point, with a search for lower states, in our DFT code (48 atoms): 164 s on 8 vCPUs (AMD EPYC).", "HSE06 relaxation, with a search for lower states, in our DFT code, 4 runs (48 atoms): 53 to 472 s each on 8 vCPUs (AMD EPYC, Intel Xeon).", "HSE06 band edges of the host in our DFT code (4 atoms): 5 s on 16 vCPUs (AMD EPYC).", "HSE06 relaxation of the host's own cell in our DFT code (4 atoms): 7 s on 8 vCPUs (AMD EPYC).", "DD-RSH-CAM single point, with a search for lower states, in our DFT code (48 atoms): 169 s on 8 vCPUs (AMD EPYC).", "DD-RSH-CAM relaxation, with a search for lower states, in our DFT code, 4 runs (48 atoms): 79 to 465 s each on 8 vCPUs (AMD EPYC, Intel Xeon).", "DD-RSH-CAM band edges of the host in our DFT code (4 atoms): 6 s on 16 vCPUs (AMD EPYC).", "DD-RSH-CAM relaxation of the host's own cell in our DFT code (4 atoms): 24 s on 8 vCPUs (Intel Xeon).", "HSE06 single point of a reference in our DFT code, 2 runs (2 atoms): 17 to 20 s each on 8 vCPUs (AMD EPYC).", "r²SCAN+rVV10 single point, with a search for lower states, in our DFT code, 2 runs (48 atoms): 30 to 33 s each on 8 vCPUs (AMD EPYC).", "r²SCAN+rVV10 single point of a reference in our DFT code, 2 runs (2 atoms): 4 to 9 s each on 8 vCPUs (AMD EPYC)."]}